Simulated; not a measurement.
{"property": "segregation of a dopant, solute or vacancy to a planar fault", "host": "Au", "host_structure": "fcc", "fault": "intrinsic stacking fault on (1 1 1)", "guest": "Si on a site of Au", "series": ["Guests on sites of Au at the intrinsic stacking fault on (1 1 1) in fcc Au"], "definition": "A segregation energy is that of the cell with the guest at a site, less that with it at the reference, 13.1 Å from the fault's middle. A negative one means that the fault binds the guest.", "method": "r²SCAN in VASP 6.6.1, with plane waves and PAW, in a fixed periodic cell of 132 sites, in which the faults lie 26 Å apart and the guest 10.1 Å from its images. The learned potential PET-MAD, which knows no charge, relaxed 15 starts, with the guest or its neighbours pushed off each site. r²SCAN relaxed every atom, from each ideal site, with no shake to break a start's symmetry. It took the PAW files Au and Si, and our own optimiser moved the atoms. Any Bader charges are critic2's, on VASP's grid, and any moments are within the PAW spheres. The plane waves had a cutoff of 350 eV, with Gaussian smearing of 0.2 eV, and energies are taken to zero width. It was relaxed on 4×4×1 k-points, and its energy is on 6×6×2. Each final structure was run with and without spin, on the coarser mesh, and the lower state kept. PBEsol and RPBE repeated the main sites as single points on r²SCAN's structures, at 350 and 350 eV. The structures were scaled by 0.989 for PBEsol and 1.017 for RPBE, which brings the pure host to that functional's own volume. There is no spin–orbit coupling, and no vibration or temperature. Neighbours are listed out to 3.56 Å, or to 1.22 times the nearest one's distance if that is more. The clean fault's and the perfect crystal's values are from smaller cells, with their own meshes and cutoffs.", "known_errors": "No segregation energy has been checked directly. The changes that they imply in an intrinsic fault's energy missed their check against four measured alloys of Cu and Ag, with 5 to 10% of solute: all fell, as measured, but the median error was 75% (8 mJ/m²), and the three of Cu fell too far. Wider or longer cells, or denser k-meshes, moved the energies of ten substitutional solutes in nonmagnetic elemental metals by 0.005 eV (5%) on average, and at most by 0.02. Larger cells weren't tried in compounds. A search with three times the starts and no symmetry changed one of 13 cases drawn at random, none of them an interstitial, by over 0.01 eV. That was Ni in TiN, by 0.06, which can leave its site in several directions. A metal's expansion is an estimate, corrected by the finer mesh's stress and a guessed stiffness, and can differ by 0.05 Å from its relaxed structure's. Any checks and tests that are quoted were made in another program, our DFT code, on like cells. On six nonmagnetic solutes in metals, the two programs' segregation energies differed on average by 0.005 eV (6%) in r²SCAN, and 0.006 (9%) in PBEsol and RPBE.", "doubts": ["Some of these results are doubtful; see the notes after them."], "segregation_energy_on_the_site_nearest_the_fault's_middle_eV": {"r2SCAN": -0.048, "PBEsol": -0.047, "RPBE": -0.034}, "agreement": "The methods agree on the sign. They span 0.014, or 33% of their mean size.", "sites": [{"height_ang": -1.2, "segregation_energy_eV": {"r2SCAN": -0.048, "PBEsol": -0.047, "RPBE": -0.034}, "r2SCAN": {"without_the_guest": {"stacking": "hexagonal", "neighbours_ang": "6 Au at 2.918, 3 Au at 2.926, 3 Au at 2.936"}, "neighbours_ang": "3 Au at 2.678, 6 Au at 2.891, 3 Au at 3.150", "move_off_the_site_ang": 0.3, "bader_charge_e": 0.6, "segregation_on_the_coarser_mesh_eV": -0.1}}, {"height_ang": -3.59, "segregation_energy_eV": {"r2SCAN": -0.029, "PBEsol": -0.011, "RPBE": -0.017}, "r2SCAN": {"without_the_guest": {"stacking": "cubic", "neighbours_ang": "9 Au at 2.918, 3 Au at 2.926"}, "neighbours_ang": "3 Au at 2.664, 6 Au at 2.885, 3 Au at 3.180", "move_off_the_site_ang": 0.32, "bader_charge_e": 0.6, "segregation_on_the_coarser_mesh_eV": -0.055}}, {"height_ang": -5.98, "segregation_energy_eV": {"r2SCAN": -0.016}, "r2SCAN": {"without_the_guest": {"stacking": "cubic", "neighbours_ang": "12 Au at 2.918"}, "neighbours_ang": "3 Au at 2.676, 6 Au at 2.889, 3 Au at 3.137", "move_off_the_site_ang": 0.28, "bader_charge_e": 0.6, "segregation_on_the_coarser_mesh_eV": -0.029}}, {"height_ang": -10.74, "segregation_energy_eV": {"r2SCAN": 0.001}, "r2SCAN": {"without_the_guest": {"stacking": "cubic", "neighbours_ang": "12 Au at 2.918"}, "neighbours_ang": "12 Au at 2.883", "move_off_the_site_ang": 0.0, "bader_charge_e": 0.6, "segregation_on_the_coarser_mesh_eV": -0.002}}, {"height_ang": -13.13, "role": "the reference", "stands_at_eV": 0.0, "r2SCAN": {"without_the_guest": {"stacking": "cubic", "neighbours_ang": "12 Au at 2.918"}, "neighbours_ang": "12 Au at 2.880", "move_off_the_site_ang": 0.0, "bader_charge_e": 0.6}}], "change_in_the_fault's_energy_for_each_percent_of_those_sites_mJ_per_m2": {"about": "It's an estimate for dilute guests spread at random, with no segregation. One part sums the energies on the 6 atomic planes of Au nearest the fault, and is uncertain by about 0.7, from the reference alone. The other is from the fault's own stress, as each per cent changes the lattice by −0.037%, taken as alike along all axes.", "r2SCAN": -4.6, "its_parts": {"from_the_sites": -4.0, "from_the_lattice": -0.6}}, "relaxation_volume_at_the_reference_from_the_cell's_pressure_r2SCAN_ang3": -1.9, "clean_fault_r2SCAN": {"energy_mJ_per_m2": 30.9, "expansion_along_the_normal_ang": 0.04, "volume_for_each_site_ang3": 17.6}, "perfect_crystal_r2SCAN": {"space_group": "Fm-3m (225)", "unstrained_cell_to_which_the_indices_refer": {"a_ang": 4.127, "b_ang": 4.127, "c_ang": 4.127, "alpha": 90.0, "beta": 90.0, "gamma": 90.0}, "bulk_modulus_at_fixed_shape_and_sites_GPa": 155}, "structures_r2SCAN": {"about": "The atoms are those nearest the guest, in Å from it, with z along the fault's normal.", "cell_ang": [[8.754, -5.054, 0.0], [0.0, 10.108, 0.0], [0.0, 0.0, 26.255]], "at_a_height_of_-1.2_ang": ["Si 0.000 0.000 0.000", "Au 1.454 0.839 2.087", "Au 0.000 -1.679 2.087", "Au -1.454 0.839 2.087", "Au 1.435 2.491 -0.309", "Au 2.874 -0.003 -0.309", "Au -1.440 -2.488 -0.309", "Au 1.440 -2.488 -0.309", "Au -2.874 -0.003 -0.309", "Au -1.435 2.491 -0.309", "Au 1.439 0.831 -2.676", "Au 0.000 -1.662 -2.676", "Au -1.439 0.831 -2.676", "Au -2.937 -1.696 2.111", "Au 2.937 -1.696 2.111", "Au 0.000 3.392 2.111", "Au -2.918 -1.685 -2.697", "Au 2.918 -1.685 -2.697", "Au 0.000 3.370 -2.697", "Au 0.000 0.000 4.502", "Au 2.912 3.370 2.100", "Au 4.374 0.837 2.100", "Au -1.462 -4.207 2.100", "Au 1.462 -4.207 2.100", "Au -4.374 0.837 2.100", "Au -2.912 3.370 2.100", "Au 4.374 2.525 -0.305", "Au 0.000 -5.050 -0.305", "Au -4.374 2.525 -0.305", "Au 2.916 3.366 -2.694"], "at_the_reference": ["Si 0.000 0.000 0.000", "Au 1.439 0.831 -2.353", "Au -1.439 -0.831 2.353", "Au 1.439 -0.831 2.353", "Au 0.000 -1.661 -2.353", "Au 0.000 1.661 2.353", "Au -1.439 0.831 -2.353", "Au 1.441 2.495 0.000", "Au 2.881 0.000 0.000", "Au -1.441 -2.495 0.000", "Au 1.441 -2.495 0.000", "Au -2.881 0.000 0.000", "Au -1.441 2.495 0.000", "Au 2.937 1.695 2.394", "Au -2.937 -1.695 -2.394", "Au 0.000 -3.391 2.394", "Au 2.937 -1.695 -2.394", "Au -2.937 1.695 2.394", "Au 0.000 3.391 -2.394", "Au -4.368 -0.834 2.379", "Au 2.906 3.366 -2.379", "Au -2.906 -3.366 2.379", "Au 4.368 0.834 -2.379", "Au -1.462 -4.199 -2.379", "Au 2.906 -3.366 2.379", "Au 1.462 -4.199 -2.379", "Au 4.368 -0.834 2.379", "Au -4.368 0.834 -2.379", "Au -1.462 4.199 2.379", "Au -2.906 3.366 -2.379"]}, "notes_on_the_results": {"doubts": ["The lowest form found isn't the same at every site, so a lower one may have been missed at some."]}, "run_times": ["r²SCAN relaxation of the perfect crystal, in VASP (1 atoms): 424 s on 16 vCPUs (AMD EPYC).", "r²SCAN relaxation of a fault, with single points of it and of the perfect crystal, in VASP (11 atoms): 1,993 s on 32 vCPUs (AMD EPYC).", "a search of a guest's sites and forms on the learned potential PET-MAD (132 atoms): 65 s on 16 vCPUs (AMD EPYC).", "r²SCAN runs of the wide cell without a guest, in VASP, 2 runs (132 atoms): 5,080 to 7,513 s each on 32 vCPUs (AMD EPYC).", "r²SCAN relaxation and single point of a guest at one site, in VASP, 5 runs (132 atoms): 4,418 to 11,904 s each on 32 vCPUs (AMD EPYC, Intel Xeon).", "PBEsol search for the perfect crystal's volume, in VASP (1 atoms): 59 s on 16 vCPUs (Intel Xeon).", "PBEsol single points on r²SCAN's structures, in VASP, 3 runs (132 atoms): 3,091 to 4,253 s each on 32 vCPUs (AMD EPYC).", "RPBE search for the perfect crystal's volume, in VASP (1 atoms): 77 s on 16 vCPUs (Intel Xeon).", "RPBE single points on r²SCAN's structures, in VASP, 3 runs (132 atoms): 3,330 to 4,288 s each on 32 vCPUs (AMD EPYC, Intel Xeon)."]}